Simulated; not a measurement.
{"formula": "Ba2CaIn2O6", "space_group": "I4/mmm", "property": "Seebeck coefficient against doping and temperature", "of": {"carriers": "holes"}, "method": {"name": "Boltzmann equation at a constant relaxation time, on r²SCAN's bands with spin–orbit coupling", "program": "The DFT code and BoltzTraP2 26.3.1", "known_error": "In our only tests with gaps over 1 eV in r²SCAN, on three oxides and TiCoSb, whose gaps reach 2.2 eV, it fell short of all 14 measured coefficients, typically by a third. Our checks add no k-points between the lines that a note describes, so a value can occasionally be off by several times what they show, above all where many bands cross near an edge, as in a supercell."}, "notes": ["Each mass is that of one parabolic band with as many holes and the same conductivity or Seebeck coefficient.", "While one sign of carrier conducts, the coefficient depends on how the relaxation time changes with energy, and not on its length. The second set of values has scattering in proportion to the density of states, which in doped crystals missed measurements by more, nearly always falling short, and sometimes had the wrong sign.", "Doping only moves the Fermi level in the static crystal's bands, which is crude at 10²¹ per cm³. Phonon drag and polarons are left out, and whether the crystal can be so doped or so heated isn't calculated.", "The remaining notes are on the crystal's structure and ground state.", "The gap of an oxide of Zn, Cd, In or tetravalent Sn in r²SCAN is often half the real one."], "caution": "Some of these results are doubtful; see the notes after them.", "values": {"net_doping_per_cm3": [1e+18, 1e+19, 1e+20, 1e+21], "seebeck_coefficient_microvolt_per_K": {"300 K": [541, 343, 155, 47], "600 K": [633, 435, 243, 95], "900 K": [694, 496, 302, 136]}, "seebeck_coefficient_with_scattering_by_density_of_states_microvolt_per_K": {"300 K": [518, 320, 122, 23], "600 K": [584, 386, 191, 49], "900 K": [631, 434, 240, 76]}, "seebeck_coefficient_by_axis_microvolt_per_K": {"a": {"300 K": [541, 343, 155, 47], "600 K": [633, 435, 243, 94], "900 K": [693, 496, 301, 134]}, "c": {"300 K": [null, null, null, null], "600 K": [null, null, null, 526], "900 K": [1219, 1048, 841, 574]}}, "conductivity_over_relaxation_time_1e18_per_ohm_m_s": {"300 K": [0.028, 0.28, 2.7, 23], "600 K": [0.026, 0.26, 2.5, 23], "900 K": [0.024, 0.24, 2.4, 22]}, "conductivity_over_relaxation_time_by_axis_1e18_per_ohm_m_s": {"a": {"300 K": [0.042, 0.42, 4.0, 35], "600 K": [0.039, 0.39, 3.8, 34], "900 K": [0.036, 0.36, 3.6, 33]}, "c": {"300 K": [null, null, null, null], "600 K": [null, null, null, 0.027], "900 K": [6.7e-05, 0.00067, 0.0075, 0.19]}}, "undoped_seebeck_coefficient_microvolt_per_K": {"900 K": -419}, "undoped_seebeck_coefficient_with_scattering_by_density_of_states_microvolt_per_K": {"900 K": -817}, "undoped_seebeck_coefficient_by_axis_microvolt_per_K": {"a": {"900 K": -374}, "c": {"900 K": -908}}, "undoped_conductivity_over_relaxation_time_1e18_per_ohm_m_s": {"900 K": 0.00052}, "undoped_conductivity_over_relaxation_time_by_axis_1e18_per_ohm_m_s": {"a": {"900 K": 0.00071}, "c": {"900 K": 0.00013}}, "undoped_carriers_of_each_sign_per_cm3": {"900 K": 5500000000000000.0}, "fermi_level_below_the_valence_band_top_eV": {"300 K": [-0.11, -0.05, 0.03, 0.22], "600 K": [-0.26, -0.14, -0.01, 0.2], "900 K": [-0.44, -0.26, -0.07, 0.18]}, "conductivity_mass_in_electron_masses": {"300 K": [1.0, 1.0, 1.0, 1.2], "600 K": [1.1, 1.1, 1.1, 1.2], "900 K": [1.2, 1.2, 1.2, 1.3]}, "seebeck_mass_in_electron_masses": {"300 K": [1.4, 1.4, 1.4, 1.6], "600 K": [1.5, 1.5, 1.5, 1.7], "900 K": [1.6, 1.6, 1.6, 1.8]}, "highest_power_factor_over_relaxation_time_1e10_W_per_m_K2_s": {"300 K": 6.7, "600 K": 21, "900 K": 40}, "doping_at_that_power_factor_per_cm3": {"300 K": 4e+20, "600 K": 6e+20, "900 K": 1e+21}, "seebeck_coefficient_at_that_power_factor_microvolt_per_K": {"300 K": 85, "600 K": 118, "900 K": 136}, "with_a_coefficient_of_at_least_100_microvolt_per_K": {"highest_power_factor_over_relaxation_time_1e10_W_per_m_K2_s": {"300 K": 6.6}, "doping_at_that_power_factor_per_cm3": {"300 K": 3e+20}, "seebeck_coefficient_at_that_power_factor_microvolt_per_K": {"300 K": 101}}, "gap_of_these_bands_eV": 1.52}, "structure": {"cell": {"a": 4.124, "c": 20.668}, "sites": [["Ba", "4e", 0, 0, 0.1803], ["Ca", "2a", 0, 0, 0], ["In", "4e", 0, 0, 0.4074], ["O", "4e", 0, 0, 0.3054], ["O", "8g", 0, 0.5, 0.0725]], "relaxed_in": "r²SCAN", "starting_structure": "a calculated one from the Open Quantum Materials Database"}, "ground_state": {"method": "r²SCAN", "program": "dft", "energy_above_hull_meV_per_atom": 35, "magnetic_order": "none"}, "notes_on_the_results": {"notes": ["The bands have a gap of 1.52 eV, against a gap of 1.52 eV without spin–orbit coupling.", "Within 0.3 eV of their top, the valence bands have maxima at the zone-boundary point k = (0.5, 0.5, 0.5) (one valley), at the zone-boundary point k = (0.5, 0.5, 0.5) (one valley, 0.10 eV lower) and at the zone-boundary point k = (0.5, 0.5, 0) (one valley, 0.28 eV lower). Here k is in the reciprocal axes of the conventional cell. Valleys with a barrier of under 15 meV between them count as one. Where two bands cross, the interpolation can make the crossing look like a valley.", "The sums count the calculated bands' states within 1.2 eV of the band edges, with BoltzTraP2's limit on the Fermi function's argument (fd._FD_XMAX) set to 60. For the second set, our script finds the mean squared velocity at each energy in bins of 0.005 meV, on up to eight randomly shifted k-meshes.", "BoltzTraP2 interpolated the bands from 285 k-points that symmetry leaves distinct, and misses further points near the edges by about 1 meV. The crystal's lattice planes lie up to 10.3 Å apart, so each k-point near a band edge was put on a line of 12 across the zone, at right angles to those planes. As a check, the sums were repeated with lines of half as many, and with a Fourier series that is smoother from one line to the next, each time with other random shifts. That changes the given tables of Seebeck coefficients and conductivities by 5% or less, with a coefficient's size taken as at least 86 μV/K and at most 500. Any that it changes by over 5%, or doesn't give, is null, as is an axis's coefficient wherever its conductivity is. So is any mass or power factor that rests on one, or itself changes by over 10%, or whose best doping isn't settled.", "The undoped values hang on the gap, and the coefficient above all on the assumption that electrons and holes have the same relaxation time. At 900 K they hold only for a perfect crystal, since a real one's defects can outnumber so few carriers. At 300 and 600 K so few carriers cross the gap that they aren't given.", "The values without an axis are for grains of all orientations side by side. It can conduct under 5% as well along c as it does at best, so the coefficient there is of little use.", "The highest power factor is sought among the dopings of 10¹⁷ to 10²¹ per cm³ that give the coefficient the carriers' own sign, and leave the Fermi level within 0.5 eV of the gap. At 900 K it is still rising at one of those limits. At 300 K its coefficient is under 100 μV/K in size, so the carriers' own conduction of heat would leave a poor thermoelectric."]}, "run_times": {"this_property": ["r²SCAN+SOC single point with band energies, 3 runs (11 atoms, 64 k-points): from 12 s (bands at 30 k-points) to 16 s (bands at 93 k-points) on 16 vCPUs (Intel Xeon), summing to 42 s.", "r²SCAN+SOC single point with band energies (11 atoms, 64 k-points, bands at 146 k-points): 69 s on 4 vCPUs (Intel Xeon).", "BoltzTraP2, band interpolation and Boltzmann transport, 3 runs (11 atoms, 8 bands): from 11 s (193 irreducible k-points) to 13 s (285 irreducible k-points) on 4 vCPUs (Intel Xeon), summing to 37 s.", "BoltzTraP2, band interpolation and search for valleys (11 atoms, 8 bands, 145 irreducible k-points): 3 s on 4 vCPUs (AMD EPYC).", "Together these used 18 vCPU-minutes."]}}